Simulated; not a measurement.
{"formula": "C6H5CuN4O2S", "space_group": "P2_1/c", "property": "Bader charges", "method": {"name": "r²SCAN+rVV10, with Bader's analysis of the density", "program": "our DFT code", "known_error": "In our tests on over 100 crystals, our DFT code's and VASP's mean charges of an element differed by 0.01 e in the median, and by about 0.3 e at most, in perchlorates, where our DFT code's match a calculation with all the electrons."}, "notes": ["Sites are numbered by element in the order of the structure's list, and are given only where an element's atoms differ by 0.05 e or more.", "A Bader charge is not an oxidation state: in a salt it's usually smaller, and in an alloy it also counts how the atoms share the space.", "Our own script averages the atoms' charges, and gives any maximum of the density on a bond between two like atoms of a non-metal or metalloid to those atoms.", "The remaining notes are on the crystal's structure and ground state.", "r²SCAN+rVV10 puts Cu's and Ag's filled d levels too high, so such a compound's gap is typically 0.6 to 1.1 eV too narrow, and can close."], "values": {"mean_charges_e": {"Cu": 0.68, "C": 0.44, "O": -0.52, "N": -0.93, "H": 0.26, "S": 0.13}, "charges_of_unlike_sites_e": {"C1": 1.1, "C2": 0.03, "C3": 0.61, "C4": 0.01, "C5": 0.3, "C6": 0.58, "N1": -1.31, "N2": -1.3, "N3": -1.41, "N4": 0.3, "H1": 0.09, "H2": 0.47, "H3": 0.48, "H4": 0.12, "H5": 0.15}, "mean_basin_volumes_Å3": {"Cu": 13.3, "C": 9.5, "O": 15.7, "N": 13.4, "H": 4.7, "S": 24.3}}, "structure": {"cell": {"a": 5.901, "b": 13.992, "c": 10.413, "beta": 108.67}, "sites": [["Cu", "4e", 0.0736, 0.0694, 0.4355], ["C", "4e", 0.0113, 0.2225, 0.8827], ["C", "4e", 0.0792, 0.6298, 0.6097], ["C", "4e", 0.2076, 0.7154, 0.9877], ["C", "4e", 0.2394, 0.6161, 0.5415], ["C", "4e", 0.3037, 0.6955, 0.479], ["C", "4e", 0.5001, 0.5145, 0.1538], ["O", "4e", 0.4164, 0.1107, 0.0825], ["O", "4e", 0.5012, 0.7452, 0.8391], ["N", "4e", 0.0538, 0.7012, 0.0555], ["N", "4e", 0.1651, 0.2393, 0.8153], ["N", "4e", 0.3221, 0.0422, 0.3606], ["N", "4e", 0.4723, 0.6863, 0.4073], ["H", "4e", 0.0205, 0.5707, 0.6583], ["H", "4e", 0.2249, 0.1862, 0.7687], ["H", "4e", 0.2255, 0.1938, 0.3086], ["H", "4e", 0.2583, 0.6538, 0.9399], ["H", "4e", 0.3146, 0.5465, 0.5347], ["S", "4e", 0.2503, 0.0259, 0.6716]], "relaxed_in": "r²SCAN+rVV10", "starting_structure": "a measured one from the Crystallography Open Database"}, "ground_state": {"method": "r²SCAN+rVV10", "program": "our DFT code", "energy_above_hull_meV_per_atom": 360, "magnetic_order": "none"}, "notes_on_the_results": {"notes": ["The remaining notes are on the crystal's structure and ground state.", "Its volume ends 8% smaller than in the measured structure from which it began. The calculation leaves out thermal and zero-point expansion."]}, "run_times": {"this_property": ["Our DFT code, r²SCAN+rVV10 single point with Bader charges (76 atoms, 48 k-points): 60 s on 16 vCPUs (AMD EPYC)."]}}